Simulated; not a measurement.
{"formula": "CuP4O11", "space_group": "P-1", "property": "band gap", "method": {"name": "HSE06, without phonons or spin–orbit coupling", "program": "dft", "known_error": "In our tests on nine magnetic oxides of copper, HSE06's gap was always wider than the measured one, by 1.4 eV on average."}, "notes": ["The least direct gap is taken within one spin.", "Excitations within a partly filled d shell can absorb light far below this gap.", "Coordinates of k are in the reciprocal axes of the conventional cell.", "The remaining notes are on the crystal's structure and ground state.", "r²SCAN can choose the wrong magnetic order, or give one to a crystal that really has none."], "caution": "The crystal's structure or ground state is in some doubt; see the notes after the results.", "values": {"band_gap_eV": 4.71, "gap_type": "indirect, but nearly direct", "valence_top_at": "zone-boundary point k = (0.5, 0.5, 0.5)", "conduction_bottom_at": "zone-boundary point k = (0.5, 0, 0.5)", "least_direct_gap_eV": 4.72, "least_direct_gap_at": "zone-boundary point k = (0.5, 0.5, 0.5)", "sizes_of_the_largest_moments_within_atomic_spheres_μB": {"Cu": 0.83}}, "structure": {"cell": {"a": 9.212, "b": 9.274, "c": 10.53, "alpha": 69.52, "beta": 70.53, "gamma": 89.46}, "sites": [["Cu", "2i", 0.227, 0.2733, 0.4994], ["Cu", "2i", 0.2551, 0.7734, 0.9842], ["P", "2i", 0.0924, 0.2385, 0.0953], ["P", "2i", 0.0937, 0.4528, 0.2514], ["P", "2i", 0.0944, 0.9019, 0.2367], ["P", "2i", 0.2381, 0.5845, 0.6125], ["P", "2i", 0.2554, 0.9195, 0.4371], ["P", "2i", 0.4103, 0.0937, 0.7143], ["P", "2i", 0.4189, 0.2364, 0.9296], ["P", "2i", 0.4503, 0.5808, 0.777], ["O", "2i", 0.0407, 0.7231, 0.9487], ["O", "2i", 0.0559, 0.198, 0.6879], ["O", "2i", 0.0731, 0.0797, 0.2224], ["O", "2i", 0.0788, 0.3522, 0.401], ["O", "2i", 0.0818, 0.5258, 0.7477], ["O", "2i", 0.1538, 0.3566, 0.1462], ["O", "2i", 0.1746, 0.0373, 0.4837], ["O", "2i", 0.1909, 0.6046, 0.1761], ["O", "2i", 0.1934, 0.9114, 0.0897], ["O", "2i", 0.1972, 0.8589, 0.3393], ["O", "2i", 0.2377, 0.24, 0.9611], ["O", "2i", 0.2549, 0.5307, 0.4948], ["O", "2i", 0.2485, 0.7674, 0.5705], ["O", "2i", 0.2924, 0.9581, 0.808], ["O", "2i", 0.3355, 0.6305, 0.8848], ["O", "2i", 0.3658, 0.536, 0.681], ["O", "2i", 0.3793, 0.2203, 0.5969], ["O", "2i", 0.3992, 0.323, 0.3154], ["O", "2i", 0.433, 0.9722, 0.3543], ["O", "2i", 0.4642, 0.1543, 0.0534], ["O", "2i", 0.4708, 0.1743, 0.8036], ["O", "2i", 0.4884, 0.4109, 0.8576]], "relaxed_in": "r²SCAN", "starting_structure": "a measured one from the Crystallography Open Database"}, "ground_state": {"method": "r²SCAN", "program": "dft", "energy_above_hull_meV_per_atom": 0, "band_gap_eV": 1.48, "magnetic_order": "ferromagnetic", "kind_of_order_is_decided_in_this_method": false}, "notes_on_the_results": {"notes": ["Both edges belong to the minority spin.", "The remaining notes are on the crystal's structure and ground state.", "The magnetic order is undecided, since the lowest states are too close to rank with confidence."]}, "run_times": {"this_property": ["HSE06 single point with band energies (64 atoms, 12 k-points, bands at 7 k-points, spin-polarised): 2.7 min on 32 vCPUs (AMD EPYC)."]}}